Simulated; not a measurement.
{"formula": "Cu2NiSnO4", "space_group": "P2/m", "property": "relaxed structure and formation energy", "method": {"name": "r²SCAN+U (U = 2.4 eV on Ni)", "program": "dft", "known_error": "On oxides and halides with a U in our tests, it missed measured formation enthalpies by 0.03 eV per atom and volumes by 1% on average. Its competing phases and elements may have used any of our builds. Put on one zero, their energies agreed within 0.13 meV per atom in nine of ten, but about one magnetic run in fifty ended in another state."}, "notes": ["A learned potential took the relaxation's first steps, and DFT finished it. No distortion of lower symmetry was looked for, except any that an order of spins or orbitals brings, so the crystal may be unstable against one.", "The values with spin–orbit coupling rest on a further run, with no atom moved and the spins started along c. All the others leave it out.", "The hull is built from a list of measured and predicted phases of these elements, in the same method. Most of those were relaxed by a learned potential and then loosely by DFT, which in a few left the potential's cell as it was.", "The energies of the metals with a U, and of O₂, F₂ and Cl₂, each have a shift that is fitted to measured formation enthalpies.", "A label such as Cu1 counts that element's sites, in the structure's order.", "The formation energy is relative to fcc Cu, Ni's fitted energy, grey Sn and O₂'s fitted energy.", "Our list of phases has no other structure of this formula, so none was compared.", "The relaxed crystal is itself among the listed phases, one from the Materials Project.", "r²SCAN binds monovalent Cu in oxides too weakly against divalent Cu and the metal, by about 0.1 eV for each Cu atom in our test against measurement. So it makes Cu₂O unstable against CuO and Cu, though the real one is stable.", "Its gap is called direct or indirect in the zone of the magnetic cell, which is twice as large as the crystal's primitive cell and folds its bands.", "In our tests on oxides of divalent Mn or Ni, the gap in r²SCAN with a U was mostly too narrow, by up to 1.8 eV.", "r²SCAN+U can choose the wrong magnetic order, or give one to a crystal that really has none."], "values": {"formation_energy_eV_per_atom": -1.237, "energy_above_hull_meV_per_atom": 20, "band_gap_eV": 0.94, "gap_is_direct": false, "least_direct_gap_eV": 1.01, "density_g_per_cm3": 6.29, "volume_Å3_per_atom": 12.16, "magnetic_order": "antiferromagnetic", "kind_of_order_is_decided_in_this_method": true, "net_moment_μB_per_formula_unit": 0.0, "formation_energy_with_spin_orbit_eV_per_atom": -1.234, "band_gap_with_spin_orbit_eV": 0.94, "dimensions_of_bonding": 3, "is_polar": false, "nearest_neighbours_Å": {"Cu–O": 1.83, "Sn–O": 2.04, "Ni–O": 2.08}, "neighbours": {"Cu1": "2 O at 1.85 Å (180° apart)", "Cu2": "2 O at 1.83 Å (180° apart)", "Ni": "6 O (2 at 2.08 and 4 at 2.10 Å) [NiO₆ octahedron, angles 82 to 98°]", "Sn": "6 O (2 at 2.04 and 4 at 2.09 Å) [SnO₆ octahedron, angles 82 to 98°]", "O1": "1 Cu at 1.85 Å, 1 Sn at 2.04 Å and 2 Ni at 2.10 Å", "O2": "1 Cu at 1.83 Å, 1 Ni at 2.08 Å and 2 Sn at 2.09 Å"}, "shortest_distances_of_other_pairs_Å": {"Cu–Cu": 3.11, "Ni–Sn": 3.11, "Ni–Ni": 3.16, "Sn–Sn": 3.16, "Cu–Ni": 3.37, "Cu–Sn": 3.37}, "lowest_mixture_of_other_formulas": [{"formula": "SnO2", "space_group": "P4_2/mnm", "share_of_atoms": 0.375, "formation_energy_eV_per_atom": -1.968, "structure_is_from": "the Materials Project"}, {"formula": "CuO", "space_group": "C2/c", "share_of_atoms": 0.25, "formation_energy_eV_per_atom": -0.845, "structure_is_from": "the Materials Project"}, {"formula": "NiO", "space_group": "Fm-3m", "share_of_atoms": 0.25, "formation_energy_eV_per_atom": -1.234, "structure_is_from": "the Materials Project"}, {"formula": "Cu", "share_of_atoms": 0.125}], "energy_above_that_mixture_meV_per_atom": 20}, "structure": {"cell": {"a": 5.346, "b": 3.16, "c": 6.049, "beta": 107.85}, "sites": [["Cu", "1a", 0, 0, 0], ["Cu", "1e", 0.5, 0.5, 0], ["Ni", "1f", 0, 0.5, 0.5], ["Sn", "1g", 0.5, 0, 0.5], ["O", "2m", 0.1095, 0, 0.3205], ["O", "2n", 0.3986, 0.5, 0.6823]], "relaxed_in": "r²SCAN+U (U = 2.4 eV on Ni)", "before_relaxation": {"source": "a calculated one from the Materials Project", "space_group": "P2/m", "cell": {"a": 5.421, "b": 3.204, "c": 6.086, "beta": 107.51}, "sites": [["Cu", "1a", 0, 0, 0], ["Cu", "1e", 0.5, 0.5, 0], ["Ni", "1f", 0, 0.5, 0.5], ["Sn", "1g", 0.5, 0, 0.5], ["O", "2m", 0.1107, 0, 0.3212], ["O", "2n", 0.3945, 0.5, 0.6822]]}}, "notes_on_the_results": {"notes": ["Through its 6 O, Ni shares edges with 2 Ni and 4 Sn. Through its 6 O, Sn shares edges with 4 Ni and 2 Sn. That count leaves out Cu.", "Occupations of the d shells' natural orbitals, out of 1 for each spin, with U = 2.4 eV on Ni: Ni, majority 1.00 × 4, 0.99 and minority 1.00 × 2, 0.99, 0.15, 0.14."]}, "run_times": {"relaxation_and_ground_state": ["r²SCAN+U single point, 16 runs: from 9 s (8 atoms, 120 k-points, light settings) to 35 s (8 atoms, 384 k-points, spin-polarised) on 4 vCPUs (AMD EPYC), summing to 5.1 min.", "r²SCAN+U single point, 2 runs (spin-polarised): 13 s (16 atoms, 192 k-points) and 17 s (32 atoms, 32 k-points, light settings) on 16 vCPUs (AMD EPYC).", "r²SCAN+U relaxation (8 atoms, 200 k-points, spin-polarised, 6 steps): 26 s on 16 vCPUs (AMD EPYC).", "r²SCAN+U single point with band energies, 3 runs (16 atoms, spin-polarised): from 10 s (60 k-points, bands at 13 k-points) to 31 s (192 k-points, bands at 193 k-points) on 16 vCPUs (AMD EPYC), summing to 63 s.", "r²SCAN+U+SOC single point with band energies (16 atoms, 60 k-points, bands at 13 k-points): 1.8 min on 16 vCPUs (AMD EPYC).", "Together these used 80 vCPU-minutes."]}}